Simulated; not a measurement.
{"formula": "TbVO3", "space_group": "Pnma", "property": "lattice thermal conductivity", "of": {"temperature_K": 600}, "method": {"name": "the phonons' Boltzmann equation with three-phonon, four-phonon and isotope scattering but none by spins, and wave-like tunnelling between branches, on forces from r²SCAN+U", "program": "Our DFT code, phono3py 4.13 and FourPhonon 1.3, with our own scripts for the force constants", "known_error": "Our test against measurement left out runs that failed such a check."}, "notes": ["The crystal is taken as perfectly ordered, and any mixing of its elements on one kind of site, as in a solid solution, would usually lower the conductivity, and greatly if their masses differ widely.", "The forces are those of the ferromagnetic state that was calculated, at 0 K. Heat that the spins carry is left out, and so is their scattering of phonons. That scattering would lower the lattice's part, above all where the spins are disordered. In our test at 300 K, MnF₂, MnO and MnTe, and NiO and Fe₂O₃ with a U, came out at 0.7 to 1.4 times their measured conductivities, but Cr₂O₃ at 3.4 times.", "The 4f levels of Tb, which scatter phonons and hold heat in a real crystal, are left out.", "An element's sites are numbered in the order in which the structure lists them.", "Wavevectors q are in the reciprocal axes of the conventional cell.", "Our tests of these vibrations against measurement had no crystal with a partly filled 4f shell in the core.", "The remaining notes are on the crystal's structure and ground state.", "Tb is calculated as trivalent, with its 4f electrons held in the core, so their moment and levels are left out. Its PAW file is pslibrary's, regenerated with an added f projector that was set by agreement with VASP.", "Tb's filled 4f level can really lie above the anions' bands, and narrow the gap greatly.", "In our tests on oxides, the gap in r²SCAN with a U missed measured ones by 0.5 eV on average, and was about as often too wide as too narrow.", "r²SCAN+U can choose the wrong magnetic order, or give one to a crystal that really has none."], "caution": "Some of these results are doubtful; see the notes after them.", "values": {"conductivity_W_per_m_K": null}, "structure": {"cell": {"a": 5.693, "b": 7.547, "c": 5.284}, "sites": [["Tb", "4c", 0.0708, 0.25, 0.4807], ["V", "4a", 0, 0, 0], ["O", "4c", 0.4587, 0.25, 0.6113], ["O", "8d", 0.1901, 0.5554, 0.6962]], "relaxed_in": "r²SCAN+U (U = 1 eV on V)", "starting_structure": "a calculated one from the Materials Project"}, "ground_state": {"method": "r²SCAN+U", "program": "our DFT code", "energy_above_hull_meV_per_atom": 0, "magnetic_order_without_4f_moments": "ferromagnetic", "kind_of_order_is_decided_in_this_method": false}, "notes_on_the_results": {"notes": ["Those differ slightly, which adds to the error of any difference between the runs, and can by itself fail a check.", "The conductivity isn't settled, since the fitted force constants miss the cubic forces by 35.9%, where the limit is 25%. That is a failure of the fit, which in a magnet or a metal can come of the electrons changing their state as the atoms move.", "The solution itself came to 3.73 W/(m K), as a mean over directions. That and the figures below may be far off, and count as no values. The force constants were fitted to the forces in 70 randomly displaced supercells, with Born charges found by perturbation theory in our DFT code with PBEsol+U, on the crystal as relaxed in that, with a U of 2.4 eV on V.", "By direction, the solution came to 3.66 W/(m K) along a, 4.06 along b and 3.46 along c.", "The heat capacity is 3.41 MJ/(m³ K). In displacements as large as classical thermal motion's, the cubic forces are 22% of the harmonic ones. The strongest bonds set that figure, which says little of a loosely held atom. Over all the modes, most of which carry little heat, the phonons' widths are on average 3.5% of their frequencies. Four-phonon collisions make 6% of the scattering of those that carry the heat.", "Half of the heat is carried by phonons below 68 cm⁻¹, and nine tenths below 279, in a spectrum that reaches 665. Half is carried by free paths of over 23 nm, in modes that hold 0.59% of the heat capacity. Half is carried by phonons that are faster than 2.9 km/s, and half by those that live longer than 6.9 ps. These medians follow whichever modes still carry the heat, so more scattering can raise them.", "By frequency, in steps of 50 cm⁻¹ from zero, the shares of the heat are 31, 43, 6, 1, 5, 5, 2 and 2%, with 4% above 400. By branch, counted from the lowest at each wavevector, the first 6 carry 19, 24, 29, 2, 1 and 1%, and the other 54 together 25%.", "These are the 8 modes with the largest shares of the heat on this mesh of 315 wavevectors, each with its number of equivalent wavevectors, its frequency, speed and lifetime, and their joint share: branch 3 at q = (0, 0, 1/9), ×2, 42 cm⁻¹, 5.8 km/s, 28 ps, 5.2%; branch 3 at q = (1/7, 1/5, 0), ×4, 77 cm⁻¹, 5.5 km/s, 11 ps, 4.1%; branch 3 at q = (0, 1/5, 0), ×2, 56 cm⁻¹, 5.8 km/s, 14 ps, 3.5%; branch 3 at q = (0, 1/5, 1/9), ×4, 68 cm⁻¹, 5.4 km/s, 10 ps, 3.5%; branch 3 at q = (1/7, 0, 0), ×2, 49 cm⁻¹, 5.6 km/s, 15 ps, 3.3%; branch 3 at q = (1/7, 1/5, 1/9), ×8, 85 cm⁻¹, 4.8 km/s, 5.9 ps, 2.8%; branch 1 at q = (1/7, 0, 1/9), ×4, 34 cm⁻¹, 3.0 km/s, 24 ps, 2.4%; branch 3 at q = (1/7, 0, 1/9), ×4, 64 cm⁻¹, 5.4 km/s, 7.2 ps, 2.4%. The modes nearest Γ also stand for the longer waves that the mesh misses, so their shares, and those of the lowest frequencies, depend on the mesh.", "It would be 6% higher without four-phonon scattering, the same with one isotope of each element, and the same by relaxation times, which treat every collision as resisting the flow. Tunnelling between modes gives 15% of it, or 0.55 W/(m K), which is left out of the shares of the heat above. Our own correction for the longest sound waves, which phono3py's mesh samples poorly, gives 14% of the conductivity. In grains of 100 nm, whose walls scatter every phonon, it is 2.94 W/(m K), or 79% as much. That includes 0.56 W/(m K) of tunnelling, which was calculated again with the walls' scattering added to the modes' widths. Of the heat in those grains, tunnelling aside, half is carried below 77 cm⁻¹ and nine tenths below 307, and the lowest three branches carry 63%. With tunnelling, the conductivity within such a grain is 2.88 W/(m K) along a, 3.27 along b and 2.68 along c. Tunnelling isn't calculated again for the mean values without four-phonon scattering and with one isotope of each element, but is held at 0.55 W/(m K).", "By the fitted force constants, the lowest optical mode at Γ is 94 cm⁻¹, moving the atoms mostly along b, with 91% of its kinetic energy on Tb; and the lowest mode of the waves that double the cell, at q = (0, 1/2, 0), is 64 cm⁻¹, moving the atoms mostly along c, with 71% of its kinetic energy on Tb, 15% on O (10% on O2) and 14% on V. A mode can be low because its atoms are heavy, so these shares needn't show which atom is held most loosely.", "A separate calculation of its harmonic spectrum, by frozen waves, found no imaginary mode at its own wavevectors.", "The remaining notes are on the crystal's structure and ground state.", "The magnetic order is undecided, since the lowest states are too close to rank with confidence.", "The gap depends on the order: in r²SCAN+U and on the same k-points, another state, with opposed spins and no net moment, has a gap that is 0.17 eV wider."]}, "run_times": {"this_property": ["Drawing of randomly displaced supercells: 2 s on 4 vCPUs (AMD EPYC).", "Our DFT code, r²SCAN+U single point, 68 runs (spin-polarised): from 61 s (60 atoms, 12 k-points) to 17 min (100 atoms, 18 k-points) on 16 vCPUs, summing to 4.4 h.", "Our DFT code, r²SCAN+U single point, with its SCF unconverged, 5 runs (spin-polarised): from 8.3 min (80 atoms, 2×2×2 k-mesh) to 17 min (100 atoms, 2×2×2 k-mesh) on 16 vCPUs (AMD EPYC), summing to 64 min.", "Our DFT code, r²SCAN+U single point, 5 runs (spin-polarised): from 15 min (80 atoms, 12 k-points) to 47 min (100 atoms, 2×2×2 k-mesh) on 32 vCPUs, summing to 2.7 h.", "Our DFT code, r²SCAN+U single point (60 atoms, 12 k-points, spin-polarised): 21 min on 16 vCPUs (AMD EPYC).", "Our DFT code, PBEsol+U single point, 5 runs (20 atoms, spin-polarised): from 11 s (24 k-points, light settings) to 1.8 min (180 k-points) on 4 vCPUs, summing to 3.1 min.", "Our DFT code, PBEsol+U single point (20 atoms, 192 k-points, spin-polarised): 20 s on 16 vCPUs (AMD EPYC).", "Our DFT code, PBEsol+U search for the lowest filling of the orbitals, 2 runs (20 atoms, 18 k-points, spin-polarised, light settings): 15 to 72 s each on 4 vCPUs (AMD EPYC).", "Our DFT code, PBEsol+U relaxation (20 atoms, 90 k-points, spin-polarised, 6 steps): 46 s on 16 vCPUs (AMD EPYC).", "Our DFT code, PBEsol+U single point with band energies, 2 runs (20 atoms, 180 k-points, spin-polarised): 18 s (bands at 34 k-points) and 27 s (bands at 118 k-points) on 16 vCPUs (AMD EPYC).", "Our DFT code, PBEsol+U DFPT permittivity and Born charges with their ground state (20 atoms, 96 k-points, 384-point k-mesh for the field's response in a reduced basis, spin-polarised): 4.8 min on 16 vCPUs (AMD EPYC).", "phono3py and FourPhonon, phonon Boltzmann transport with three-phonon scattering and randomly sampled four-phonon processes, after a fit of force constants to given forces (20 atoms, 315 three-phonon q-points): 5.3 min on 16 vCPUs (AMD EPYC).", "Together these used 181 vCPU-hours."]}}